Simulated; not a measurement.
{"formula": "C10H8Br2HgN2S2", "space_group": "C2/c", "property": "spin–orbit splittings at the band edges", "method": {"name": "r²SCAN with spin–orbit coupling", "program": "dft", "known_error": "In our tests on 11 semiconductors with no atom heavier than tellurium, r²SCAN's split-off energies were typically 5% under the measured ones (in Carrier and Wei, arXiv:cond-mat/0403409), while its gaps are usually too narrow, and its spin splittings have had only one test against measurement (Sakano et al., arXiv:1205.3005)."}, "notes": ["The bands, and so the gap, were made self-consistent with spin–orbit coupling, with no atom moved.", "The crystal has an inversion, which with time reversal keeps every level twofold, so no band's spins are split.", "Coordinates of k are in the reciprocal axes of the conventional cell.", "The remaining notes are on the crystal's structure and ground state.", "The gap in r²SCAN+rVV10 is typically 20 to 30% too narrow, by our tests."], "values": {"r²SCAN_gap_without_the_coupling_eV": 3.44, "r²SCAN_gap_with_the_coupling_eV": 3.43, "valence_top_at": "near k = (0.33, 0, −0.5)", "conduction_bottom_at": "Γ", "valence_spin_splitting_meV": 0, "valence_spin_splitting_coefficient_α_eV_Å": 0, "conduction_spin_splitting_meV": 0, "conduction_spin_splitting_coefficient_α_eV_Å": 0}, "structure": {"cell": {"a": 13.357, "b": 9.677, "c": 11.024, "beta": 92.36}, "sites": [["N", "8f", 0.0264, 0.1726, 0.415], ["H", "8f", 0.1029, 0.3062, 0.8582], ["H", "8f", 0.113, 0.1296, 0.0207], ["H", "8f", 0.1672, 0.2297, 0.3626], ["H", "8f", 0.1897, 0.414, 0.5177], ["Hg", "4e", 0, 0.0069, 0.25], ["C", "8f", 0.0445, 0.3749, 0.5929], ["C", "8f", 0.0413, 0.2936, 0.9181], ["C", "8f", 0.047, 0.1944, 0.0086], ["C", "8f", 0.1091, 0.2505, 0.4262], ["C", "8f", 0.1215, 0.353, 0.513], ["S", "8f", 0.0637, 0.5058, 0.7031], ["Br", "8f", 0.1822, 0.0476, 0.7242]], "relaxed_in": "r²SCAN+rVV10", "starting_structure": "a measured one from the Crystallography Open Database"}, "ground_state": {"method": "r²SCAN+rVV10", "program": "dft", "energy_above_hull_meV_per_atom": 273, "magnetic_order": "none"}, "notes_on_the_results": {"notes": ["Without the coupling, the conduction edge at Γ has three levels within 153 meV. With it, the second pair of levels there lies 105 meV higher than the first, and the third 156 meV higher. The closest fit to one threefold level has a split-off energy of 29 meV. That doesn't count as a value, since unrelated levels can fit so small an energy by chance.", "Without the coupling, the valence edge isn't a threefold level that lies clear of the other bands, so it gets no split-off energy.", "The remaining notes are on the crystal's structure and ground state.", "Its volume ends 6% smaller than in the measured structure from which it began. The calculation leaves out thermal and zero-point expansion."]}, "run_times": {"this_property": ["r²SCAN single point, 2 runs (50 atoms): 8 s (16 k-points) and 18 s (60 k-points) on 16 vCPUs (AMD EPYC).", "r²SCAN single point with band energies, 3 runs (50 atoms, 16 k-points): from 16 s (bands at 17 k-points) to 23 s (bands at 59 k-points) on 16 vCPUs (AMD EPYC), summing to 56 s.", "r²SCAN+SOC single point with band energies (50 atoms, 16 k-points, with a search for the band edges over many further k-points): 47 s on 16 vCPUs (AMD EPYC).", "Together these used 34 vCPU-minutes."]}}